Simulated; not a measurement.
{"material": "amorphous Si₆₈P₁₅Li₉Zr₈ oxide", "family": "silicate glasses and oxynitrides", "design": {"base": "Si", "second": "Li", "second_percent": 9, "third": "P", "third_percent": 15, "fourth": "Zr", "fourth_percent": 8, "nitrogen": 0}, "nominal_atomic_percent": {"Li": 3.06, "O": 65.99, "P": 5.1, "Si": 23.13, "Zr": 2.72}, "method": "One cell of this glass, which learned potentials quenched from the melt and DFT then relaxed. One cell's values scatter about the glass's. Springs kept the hot anions from pairing. So fast a quench leaves more disorder than a real glass has, and the composition may really crystallise or unmix. VASP then calculated the cells in r²SCAN+rVV10 at one k-point, without spin. A cell counts as relaxed if no force is over 0.15 eV/Å. A learned potential proposes how the ions follow a strain or a field, and directions in which it slides are pinned. That can leave one cell's modulus a fifth too high. The moduli are Voigt's averages, an upper bound. Neighbours are counted within 1.32 times the cation's usual distance to its three nearest anions, and their means are over the cations. The mean bond length averages each kind of bond's median. The formation energy is from the elements' crystals and molecules, whose runs had their own cutoff and k-meshes, with no correction. The electrons' responses are plain r²SCAN's. The spectrum is of independent electrons on a finer mesh, with the empty bands raised by HSE06's shift. Tauc's line is fitted where α is 30,000 to 100,000 per cm, and no gap is given where it ends well below the cells' lowest transitions. The index is at 633 nm, from ε∞ in a finite field, with that spectrum's dispersion.", "check_against_measurements": {"summary": "Against measurements on dense films and bulk glasses of oxides and oxynitrides, this method's mean error, and its root-mean-square error in a change, were: density 1% low and 5% (45 cases); Young's modulus 18% low and 21% (29 cases); index 1% high and 3% (34 cases); dielectric constant κ 3% low and 37% (76 cases); Tauc gap 13% low and 23% (31 cases, and 1 with no value). Over amorphous materials of all sorts, they were 1% high and 2% for 50 bond lengths, and 1% high and 13% for 53 coordination numbers. No formation energy or thermal conductivity was compared.", "properties": {"density": {"bar": "met", "least_change_taken_as_resolved": "12%"}, "Young's modulus": {"bar": "missed, with an error in a change of 21% (23% among films), against a bar of 11% and 64% for predicting no change", "least_change_taken_as_resolved": "26%"}, "refractive index": {"bar": "missed, with an error in a change of 4.1% among films, against a bar of 3.5% and 19% for predicting no change", "least_change_taken_as_resolved": "7%"}, "dielectric constant κ": {"bar": "missed, with an error in a change of 37% (45% among films), against a bar of 15% and 90% for predicting no change", "least_change_taken_as_resolved": "57%"}, "Tauc gap": {"bar": "missed, with an error in a change of 23%, against a bar of 9% and 39% for predicting no change", "least_change_taken_as_resolved": "26%"}, "mean bond length": {"bar": "missed, with an error in a change of 2.7% among films, against a bar of 2% and 22% for predicting no change", "least_change_taken_as_resolved": "4%"}, "mean coordination number": {"bar": "missed, with an error in a change of 13% (15% among films), against a bar of 10% and 69% for predicting no change", "least_change_taken_as_resolved": "17%"}}}, "atoms_in_the_cell": {"Li": 3, "O": 66, "P": 5, "Si": 23, "Zr": 3}, "density_g_per_cm3": 2.616, "youngs_modulus_gpa": 72.881, "mean_coordination": 4.029, "mean_bond_length_angstrom": 1.675, "formation_energy_ev_per_atom": -2.881, "static_dielectric_constant": 4.94, "refractive_index": 1.551, "tauc_gap_ev": 6.669, "bulk_modulus_gpa": 35.163, "shear_modulus_gpa": 31.562, "electronic_dielectric_constant": 2.374, "hse06_gap_between_levels_at_gamma_ev": 6.318, "failures": [], "structure_from_the_learned_potential": {"cubic_cell_side_angstrom": 11.112, "positions_angstrom": {"Li": [[4.532, 10.644, 8.334], [3.107, 1.919, 1.171], [1.521, 3.199, 10.203]], "O": [[5.692, 9.732, 0.01], [9.381, 1.626, 9.873], [5.768, 2.392, 6.517], [4.701, 1.014, 9.386], [1.271, 8.566, 6.097], [7.897, 5.243, 3.431], [2.882, 3.878, 4.123], [7.325, 6.983, 8.184], [8.303, 7.06, 5.16], [1.936, 1.381, 4.477], [0.805, 3.391, 5.605], [3.373, 2.713, 10.692], [7.366, 0.112, 9.338], [5.918, 2.914, 10.535], [7.295, 8.996, 6.508], [10.111, 4.102, 7.25], [0.182, 0.436, 3.041], [9.608, 10.978, 7.883], [6.437, 4.425, 1.453], [6.828, 5.583, 10.403], [0.919, 6.633, 9.346], [3.178, 2.661, 6.446], [4.43, 7.283, 0.703], [9.742, 9.306, 5.504], [11.077, 0.193, 0.606], [10.667, 8.394, 10.645], [4.664, 4.881, 6.571], [1.581, 2.394, 2.162], [8.018, 8.829, 10.322], [2.923, 5.698, 10.426], [3.101, 6.45, 8.114], [8.956, 0.626, 3.333], [5.894, 9.167, 8.681], [1.568, 9.048, 2.607], [1.76, 6.877, 1.338], [4.81, 1.335, 4.535], [7.627, 9.462, 3.986], [5.225, 4.822, 3.641], [9.392, 1.865, 1.281], [1.068, 10.282, 8.633], [10.916, 3.298, 10.896], [10.379, 7.603, 2.102], [4.32, 9.299, 2.203], [7.893, 4.407, 5.933], [4.464, 2.598, 2.367], [4.534, 3.427, 8.621], [10.241, 8.015, 8.037], [9.334, 6.288, 9.82], [3.444, 4.97, 1.716], [6.351, 0.381, 2.713], [1.043, 6.895, 3.935], [6.826, 8.056, 1.639], [5.151, 7.465, 6.843], [0.803, 5.963, 6.398], [1.769, 4.338, 8.675], [3.093, 6.713, 5.482], [7.074, 0.629, 5.233], [7.877, 4.448, 8.507], [8.425, 3.614, 11.05], [8.285, 2.11, 7.563], [9.106, 10.169, 1.508], [5.035, 11.058, 6.625], [2.558, 9.786, 0.28], [2.691, 0.229, 2.427], [6.817, 2.798, 3.448], [10.101, 5.103, 4.81]], "P": [[9.628, 2.604, 11.051], [2.134, 5.704, 9.086], [4.573, 2.418, 9.833], [1.521, 1.159, 2.979], [5.669, 0.982, 5.808]], "Si": [[4.013, 6.356, 6.734], [3.941, 4.106, 2.95], [7.592, 11.066, 3.751], [6.425, 8.149, 7.536], [1.51, 7.126, 5.467], [0.825, 7.585, 2.496], [4.517, 3.347, 7.016], [2.808, 9.781, 1.871], [3.165, 6.283, 0.819], [11.045, 4.657, 6.047], [8.539, 3.685, 7.265], [2.222, 2.844, 5.163], [6.879, 4.108, 11.08], [8.631, 0.874, 8.609], [8.302, 8.689, 5.272], [8.549, 5.495, 4.882], [5.619, 1.748, 3.163], [7.872, 5.896, 9.201], [5.376, 8.577, 1.148], [9.96, 0.419, 1.938], [6.653, 4.354, 3.026], [6.803, 9.792, 9.913], [10.533, 7.314, 9.43]], "Zr": [[10.937, 9.6, 7.113], [8.769, 8.37, 1.047], [0.785, 10.038, 10.525]]}}, "structure_relaxed_by_dft": {"cubic_cell_side_angstrom": 11.095, "positions_angstrom": {"Li": [[4.495, 10.618, 8.316], [3.101, 1.895, 1.161], [1.506, 3.212, 10.192]], "O": [[5.686, 9.72, 0.029], [9.387, 1.647, 9.863], [5.773, 2.38, 6.503], [4.707, 1.004, 9.373], [1.291, 8.56, 6.08], [7.889, 5.251, 3.419], [2.867, 3.875, 4.116], [7.315, 6.98, 8.162], [8.303, 7.049, 5.168], [1.939, 1.385, 4.457], [0.803, 3.378, 5.624], [3.349, 2.685, 10.657], [7.371, 0.12, 9.354], [5.884, 2.906, 10.54], [7.292, 8.997, 6.495], [10.08, 4.116, 7.253], [0.187, 0.441, 3.031], [9.604, 10.952, 7.898], [6.415, 4.429, 1.456], [6.798, 5.577, 10.381], [0.92, 6.622, 9.322], [3.185, 2.647, 6.436], [4.417, 7.274, 0.695], [9.737, 9.301, 5.48], [11.078, 0.196, 0.603], [10.638, 8.359, 10.633], [4.675, 4.874, 6.562], [1.573, 2.394, 2.145], [8.003, 8.797, 10.305], [2.914, 5.691, 10.397], [3.09, 6.435, 8.09], [8.947, 0.627, 3.325], [5.888, 9.166, 8.674], [1.561, 9.035, 2.612], [1.748, 6.87, 1.325], [4.809, 1.332, 4.528], [7.621, 9.437, 3.966], [5.21, 4.825, 3.644], [9.394, 1.877, 1.276], [1.08, 10.233, 8.63], [10.881, 3.356, 10.889], [10.356, 7.598, 2.107], [4.318, 9.276, 2.226], [7.874, 4.394, 5.911], [4.454, 2.598, 2.363], [4.539, 3.411, 8.611], [10.217, 7.99, 8.006], [9.316, 6.252, 9.786], [3.435, 4.962, 1.706], [6.348, 0.385, 2.693], [1.037, 6.875, 3.928], [6.812, 8.029, 1.652], [5.14, 7.47, 6.831], [0.802, 5.961, 6.396], [1.761, 4.329, 8.65], [3.095, 6.69, 5.459], [7.063, 0.617, 5.218], [7.829, 4.433, 8.481], [8.391, 3.602, 11.033], [8.274, 2.098, 7.554], [9.092, 10.162, 1.484], [5.031, 11.036, 6.616], [2.57, 9.758, 0.285], [2.686, 0.233, 2.422], [6.809, 2.805, 3.454], [10.092, 5.085, 4.799]], "P": [[9.614, 2.628, 11.037], [2.128, 5.691, 9.062], [4.562, 2.404, 9.817], [1.521, 1.164, 2.964], [5.663, 0.971, 5.797]], "Si": [[4.016, 6.347, 6.716], [3.929, 4.104, 2.946], [7.582, 11.043, 3.736], [6.416, 8.152, 7.523], [1.515, 7.113, 5.454], [0.822, 7.57, 2.493], [4.525, 3.338, 7.005], [2.809, 9.763, 1.883], [3.153, 6.274, 0.809], [11.027, 4.652, 6.049], [8.513, 3.674, 7.248], [2.218, 2.84, 5.162], [6.85, 4.104, 11.066], [8.629, 0.88, 8.614], [8.295, 8.677, 5.261], [8.542, 5.487, 4.872], [5.615, 1.75, 3.153], [7.843, 5.883, 9.177], [5.366, 8.557, 1.16], [9.951, 0.424, 1.929], [6.64, 4.363, 3.028], [6.795, 9.782, 9.913], [10.51, 7.291, 9.403]], "Zr": [[10.929, 9.584, 7.095], [8.753, 8.349, 1.053], [0.788, 9.995, 10.519]]}}, "run_times": ["melt and quench on the learned potential PET-MAD-S 1.6 (with VASP's single points, to correct its pressure), 6 runs (97 to 100 atoms): 7,737 to 11,647 s each on 4 vCPUs (AMD EPYC).", "r²SCAN+rVV10 relaxation in VASP, 6 runs (97 to 100 atoms): 367 to 459 s each on 16 vCPUs (AMD EPYC, Intel Xeon).", "r²SCAN response to a field in VASP, 4 runs (97 to 100 atoms): 1,429 to 2,728 s each on 16 vCPUs (AMD EPYC).", "r²SCAN+rVV10 force constants in VASP, 4 runs (97 to 100 atoms): 449 to 810 s each on 16 vCPUs (AMD EPYC).", "r²SCAN+rVV10 elastic constants in VASP, 6 runs (97 to 100 atoms): 920 to 1,820 s each on 16 vCPUs (AMD EPYC).", "HSE06 levels in VASP, 4 runs (97 to 100 atoms): 150 to 186 s each on 16 vCPUs (AMD EPYC, Intel Xeon).", "r²SCAN optical spectrum in VASP, 4 runs (97 to 100 atoms): 489 to 1,278 s each on 16 vCPUs (AMD EPYC).", "r²SCAN response to a field in VASP (again, by damped steps, as the Born charges had missed their sum rule) (100 atoms): 1,577 s on 16 vCPUs (AMD EPYC)."]}